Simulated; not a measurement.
{"formula": "BaLa2WO7", "space_group": "P2_1/c", "property": "lattice thermal conductivity", "of": {"temperature_K": 600}, "method": {"name": "the phonons' Boltzmann equation with three-phonon, four-phonon and isotope scattering, and wave-like tunnelling between branches, on forces from r²SCAN", "program": "The DFT code, phono3py 4.13 and FourPhonon 1.3, with our own scripts for the force constants", "known_error": "In our test of r²SCAN near 300 K on 7 crystals with such strongly damped phonons, it was typically a factor of 1.4 from the measured value, and mostly too low."}, "notes": ["The crystal is taken as perfectly ordered, and any mixing of its elements on one kind of site, as in a solid solution, would usually lower the conductivity, and greatly if their masses differ widely.", "The conductivity is a mean over directions, for the perfect lattice as it is at 0 K, whether or not that survives to this temperature.", "The force constants were fitted to the forces in 70 randomly displaced supercells, with Born charges found by perturbation theory with r²SCAN.", "The strongest bonds set the cubic forces' share, which says little of a loosely held atom.", "The carriers' medians are weighted by the heat that each mode carries, and that of the free path needn't be the product of the other two. These medians follow whichever modes still carry the heat, so more scattering can raise them.", "Branches are counted from the lowest at each wavevector.", "The phonons' mesh has 105 wavevectors, and a listed mode's share of the heat is that of all its equivalent wavevectors together. The modes nearest Γ also stand for the longer waves that the mesh misses, so their shares, and those of the lowest frequencies, depend on the mesh.", "Tunnelling between branches is in the conductivity, and is left out of the shares of the heat and of the medians.", "An element's sites are numbered in the order in which the structure lists them.", "Wavevectors q are in the reciprocal axes of the conventional cell.", "The values leave out spin–orbit coupling.", "The remaining notes are on the crystal's structure and ground state.", "In a wide-gap oxide of Ti, V, Nb, Ta, Mo or W, the gap in r²SCAN is typically 0 to 15% below the measured edge of absorption, by our tests."], "caution": "Some of these results are doubtful; see the notes after them.", "structure": {"cell": {"a": 8.906, "b": 5.84, "c": 12.881, "beta": 105.07}, "sites": [["Ba", "4e", 0.0176, 0.0174, 0.3654], ["La", "4e", 0.3042, 0.5127, 0.4162], ["La", "4e", 0.4333, 0.0176, 0.6319], ["W", "4e", 0.2182, 0.0264, 0.1616], ["O", "4e", 0.0045, 0.0263, 0.1572], ["O", "4e", 0.1931, 0.2383, 0.0418], ["O", "4e", 0.2051, 0.7305, 0.5692], ["O", "4e", 0.2423, 0.189, 0.7479], ["O", "4e", 0.2648, 0.6457, 0.7927], ["O", "4e", 0.4425, 0.0471, 0.1784], ["O", "4e", 0.4949, 0.2381, 0.4901]], "relaxed_in": "r²SCAN", "starting_structure": "a calculated one from the Materials Project"}, "values": {"conductivity_W_per_m_K": 1.5, "conductivity_by_axis_W_per_m_K": {"a": 1.4, "b": 1.5, "c": 1.5}, "principal_conductivities_W_per_m_K": [1.3, 1.5, 1.6], "isotopically_pure_conductivity_W_per_m_K": 1.5, "conductivity_in_100_nm_grains_W_per_m_K": 1.3, "conductivity_by_axis_within_one_100_nm_grain_W_per_m_K": {"a": 1.3, "b": 1.4, "c": 1.4}, "frequency_below_which_heat_is_carried_in_100_nm_grains_cm-1": {"50%": 47, "90%": 169}, "percent_of_heat_by_the_lowest_three_branches_in_100_nm_grains": 61, "lattice_thermal_diffusivity_mm2_per_s": 0.55, "isochoric_heat_capacity_MJ_per_m3_K": 2.66, "heat_carriers": {"median_free_path_nm": 15, "median_speed_km_per_s": 2.4, "median_lifetime_ps": 5.6, "percent_of_heat_capacity_that_carries_half_the_heat": 0.41}, "frequency_below_which_heat_is_carried_cm-1": {"50%": 41, "90%": 133}, "percent_of_heat_by_frequency_cm-1": {"0 to 50": 63, "50 to 100": 23, "100 to 150": 5, "150 to 200": 2, "200 to 250": 0, "250 to 300": 1, "300 to 350": 2, "over 350": 5}, "percent_of_heat_by_branch": {"1": 25, "2": 29, "3": 13, "4": 4, "5": 6, "6": 1, "7 to 132": 22}, "modes_that_carry_the_most_heat": [{"branch": 1, "at": "q = (1/5, 0, 0)", "equivalent_wavevectors": 2, "frequency_cm-1": 22, "speed_km_per_s": 2.8, "lifetime_ps": 24, "percent_of_heat": 4.6}, {"branch": 3, "at": "q = (0, 1/7, 0)", "equivalent_wavevectors": 2, "frequency_cm-1": 39, "speed_km_per_s": 4.5, "lifetime_ps": 7.7, "percent_of_heat": 4.2}, {"branch": 2, "at": "q = (1/5, 0, 0)", "equivalent_wavevectors": 2, "frequency_cm-1": 23, "speed_km_per_s": 2.9, "lifetime_ps": 18, "percent_of_heat": 3.8}, {"branch": 2, "at": "q = (0, 1/7, 0)", "equivalent_wavevectors": 2, "frequency_cm-1": 25, "speed_km_per_s": 3.0, "lifetime_ps": 15, "percent_of_heat": 3.7}, {"branch": 2, "at": "q = (0, 0, 1/3)", "equivalent_wavevectors": 2, "frequency_cm-1": 25, "speed_km_per_s": 2.7, "lifetime_ps": 14, "percent_of_heat": 3.2}, {"branch": 1, "at": "q = (0, 1/7, 1/3)", "equivalent_wavevectors": 4, "frequency_cm-1": 33, "speed_km_per_s": 2.6, "lifetime_ps": 8.8, "percent_of_heat": 2.9}, {"branch": 2, "at": "q = (0, 1/7, 1/3)", "equivalent_wavevectors": 4, "frequency_cm-1": 35, "speed_km_per_s": 2.8, "lifetime_ps": 7.6, "percent_of_heat": 2.8}, {"branch": 2, "at": "q = (1/5, 1/7, 0)", "equivalent_wavevectors": 4, "frequency_cm-1": 30, "speed_km_per_s": 2.5, "lifetime_ps": 10, "percent_of_heat": 2.8}], "heat_capacity_weighted_anharmonic_linewidth_percent_of_frequency": 6.1, "cubic_forces_at_classical_thermal_displacements_percent_of_harmonic": 22, "four_phonon_percent_of_heat_carrying_phonons_scattering": 8, "tunnelling_percent_of_conductivity": 43}, "ground_state": {"method": "r²SCAN", "program": "dft", "energy_above_hull_meV_per_atom": 0, "magnetic_order": "none"}, "notes_on_the_results": {"notes": ["The direction of the lowest principal value lies 34° from the normal to b and c.", "The conductivity would be 5% higher without four-phonon scattering, and unchanged in the relaxation-time approximation.", "Our own correction for the longest sound waves, which phono3py's mesh samples poorly, gives 12% of the conductivity.", "The grains' walls are taken to scatter every phonon. The conductivity in grains includes 0.62 W/(m K) of tunnelling, which was calculated again with the walls' scattering added to the modes' widths. The values by axis within one grain include tunnelling.", "Tunnelling isn't calculated again for the mean values without four-phonon scattering and with one isotope of each element, but is held at 0.62 W/(m K).", "By the fitted force constants, the lowest optical mode at Γ is 53 cm⁻¹, moving the atoms mostly along b, with 47% of its kinetic energy on Ba, 26% on W, 16% on La (12% on La1) and 10% on O; and the lowest mode of the waves that double the cell, at q = (0, 0, 1/2), is 33 cm⁻¹, moving the atoms mostly along b, with 36% of its kinetic energy on La (18% on La2 and 17% on La1), 25% on Ba, 25% on W and 14% on O. Under 40 cm⁻¹ the fit can be off by tens of cm⁻¹, and can hide a weak instability. A mode can be low because its atoms are heavy, so these shares needn't show which atom is held most loosely.", "At 600 K its phonons are strongly damped. Heat then also shifts their frequencies, which is left out, and can change the value by a third or more.", "A separate calculation of its harmonic spectrum, by frozen waves, found no imaginary mode at its own wavevectors.", "The remaining notes are on the crystal's structure and ground state.", "The crystal's relaxation began in space group Pc with 44 atoms in the primitive cell, and ended within 0.03 Å of the higher symmetry of space group P2_1/c."]}, "run_times": {"this_property": ["Drawing of randomly displaced supercells: 5 s on 4 vCPUs (AMD EPYC).", "r²SCAN single point, 74 runs: from 12 s (132 atoms, 2 k-points) to 99 s (220 atoms, 3 k-points) on 16 vCPUs, summing to 43 min.", "r²SCAN DFPT permittivity and Born charges with their ground state (44 atoms, 18 k-points, further k-points of its own for the field's response): 40 s on 16 vCPUs (AMD EPYC).", "phono3py and FourPhonon, phonon Boltzmann transport with three-phonon scattering and randomly sampled four-phonon processes, after a fit of force constants to given forces (44 atoms, 105 three-phonon q-points): 19 min on 16 vCPUs (AMD EPYC).", "Together these used 17 vCPU-hours."]}}